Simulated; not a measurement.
{"title": "NF₃ breaking its N–F bond, on bare β-Mo₂N(001)", "sort": "an etchant's dissociation", "process": "chemical etching, by neutral molecules or atoms in a vacuum, with no ions, light or solvent", "equation": "the surface + NF₃(g) → 3 F (each on 1 Mo) + N (on 5 Mo)", "notation": "A star marks an atom that is bound to the rest of the solid, a dot a dangling bond, and (g) one molecule or atom in the gas.", "surface": "bare β-Mo₂N(001).", "molecules": ["NF₃, nitrogen trifluoride"], "series": [{"series": "A molecule breaks one of its bonds on a bare surface (the surface: bare β-Mo₂N(001))", "what_changes": "the etchant", "here": "NF₃"}, {"series": "A molecule breaks one of its bonds on a bare surface (the etchant: NF₃)", "what_changes": "the surface and its site", "here": "bare β-Mo₂N(001)"}], "method": {"slab": "The slab was cut from the bulk crystal, with 4 atomic layers. The lowest 2 are held at the bulk's places. The best arrangements from annealing with the learned potential PET-MAD-S were at most 0.01 eV lower in DFT. For this record DFT relaxed all but the 48 held atoms of the slab's 96 (Mo₆₄N₃₂), in a periodic cell of 12.01 by 12.01 Å at 90° (1.44 nm²) that is 25 Å high.", "dft": "Plane-wave PAW DFT, with a cutoff of 570 eV (around which the plane waves fade out), a 3×3 mesh of k-points centred on Γ, Gaussian smearing of 0.2 eV and a dipole correction. Each gas is one molecule in a box, at the same cutoff. Structures were converged on r²SCAN+rVV10's own forces, to 0.03 eV/Å unless a doubt says otherwise, by our optimiser, in which a learned potential only chooses the next point. Each energy is then a single point with a search for lower electronic states, magnetic ones included. The values in rev-vdW-DF2 and RPBE are such single points on r²SCAN+rVV10's structures, and not those methods' own minima or saddles. RPBE has no dispersion term, so can put a state that dispersion binds, as it does a large adsorbed molecule, far too high.", "search": "Paths were searched with the potential PET-MAD (PET-MAD-S 1.6, learned from r²SCAN without spin), with D3(BJ) added. From 6 choices of reacting atoms it relaxed 94 poses with the bonds half made, tried to climb from 17 of them to saddles, and drove the bonds from 10 other starts, and found 9 paths, repeats included. The choices were of these sorts: with only F drawn to Mo; with F drawn to Mo and N to N; with F drawn to Mo and N to Mo. One of the lowest paths was then tried in DFT. A lower path, or another reaction altogether, may exist. Any barrier between the gas and the path's start wasn't searched for in DFT. Beside those counts, a second search from 32 new starts, with another learned potential, offered DFT no further path. The lowest product was sought from poses of the whole gas, and then by 564 relaxations in another learned potential, with the fragments set down at random sites or as in like cases' products. DFT relaxed 7 of the forms that those searches gave. The times that are listed leave out those searches' runs on the potentials.", "zero_point_terms": "They are harmonic, from the vibrations of 8 atoms at and around the reacting bonds, with all the others held.", "warnings": "The optimiser's points go through the program's interface for dynamics, which can warn of a trajectory's energy whenever the search jumps to an unrelated structure. A real change of electronic state at a given structure shows against its single point, and is then listed as a doubt."}, "known_errors": ["This sort of step hasn't been checked against measurements. Where 17 saddles from the same search were set against experiments, mostly for small molecules on silicon and metals, r²SCAN+rVV10's energy from the gas was off by 0.38 eV on average (70% of their mean size), and too low in 16. In a related check of 14 measured bonds of H, O, Cl and I atoms to metals, r²SCAN+rVV10 overbound by a mean 12% (28% in the four with a halogen), where RPBE erred by 5%.", "In a random 44 steps with a whole barrier, a harder search from another seed moved that by a mean 0.04 eV (3%), and lowered no highest saddle by over 0.05 eV, but in two it found only a barrier 0.3 or 0.5 eV (5 or 48%) higher. Of eight with a partial or stray path, it lowered one by 1.05 eV (75% of those barriers' mean). Of 11 with no barrier, it gave a saddle in one. ", "Energies are electronic ones, extrapolated to no smearing, with no zero-point, thermal or entropy terms and no spin–orbit coupling. They hold for this slab and coverage, and the slab's size wasn't varied for this case."], "doubts": ["Some of these results are doubtful; see the notes after them."], "reacting_bonds": {"mechanism_searched": "One N–F bond parts. The halves were drawn towards open atoms of the surface, but are free to end anywhere, or to part further.", "site_and_mechanism": "with only F drawn to Mo", "bonds_to_break": ["F98–N97"], "pairs_that_the_search_drew_together": ["Mo89–F98"]}, "outcome": "No barrier was found along this path. DFT followed it downhill to the reacted state. It starts 0.14 eV below the reactants apart, with the gas's nearest atom 3.5 Å from one of the surface's. The lowest product found with no other bond of the gas parted is F (on 1 Mo) + NF₂ (on 2 Mo). At another site the product's fragments didn't hold, but parted further as DFT relaxed them, for a reaction energy of -12.02 eV in r²SCAN+rVV10. ", "values": [{"quantity": "barrier from the path's start to its end", "definition": "No saddle was found, in r²SCAN+rVV10. The other methods didn't test that.", "eV": {"r²SCAN+rVV10": 0.0}}, {"quantity": "reaction energy", "definition": "The energy of the path's end less that of the reactants apart. It's negative where the step releases energy. The product is the minimum in which this path ends, and may not be the lowest.", "eV": {"r²SCAN+rVV10": -11.66, "rev-vdW-DF2": -10.88, "RPBE": -9.73}, "agreement": "The slab's 2 methods with dispersion agree on the sign, and span 0.78 eV, or 7% of r²SCAN+rVV10's value. RPBE, without dispersion, has the same sign as r²SCAN+rVV10.", "zero_point_term_to_add_eV": {"r²SCAN+rVV10": -0.03}}, {"quantity": "reaction energy to the lowest product found, with no further reaction", "definition": "The energy of the same bond's splitting, to the lowest product of a separate search over sites and conformers, which a learned potential proposed and DFT relaxed. No path to that product was calculated. This case's series take this value. In it N97 is bonded to F100, F99, Mo94 and Mo80; F98 is bonded to Mo89. The path's own product is lower, but has reacted further.", "eV": {"r²SCAN+rVV10": -4.82, "rev-vdW-DF2": -4.44, "RPBE": -3.54}, "agreement": "The slab's 2 methods with dispersion agree on the sign, and span 0.38 eV, or 8% of r²SCAN+rVV10's value. RPBE, without dispersion, has the same sign as r²SCAN+rVV10."}], "notes": ["In rev-vdW-DF2 the atoms' moments differ much from r²SCAN+rVV10's in the surface before the step and the path's end.", "In RPBE the atoms' moments differ much from r²SCAN+rVV10's in the surface before the step and the path's end."], "states": {"about": "All of these are r²SCAN+rVV10's, unless a key names another method. An atom's number is its place in the cell, and a bonded neighbour is any atom within about 1.3 times the sum of the covalent radii, which at a saddle can be a mere contact. Energies count from the surface before the step, with any arriving gas far away. Atoms' moments are Hirshfeld's. Where a molecule has no bound empty level, its LUMO is a state of its box. A d band's centre is taken from 10 eV below the Fermi level to 5 eV above. The dipole is the whole cell's, and is positive where its positive end is on top.", "in_order": [{"state": "the surface before the step", "is": "a minimum", "bonded_neighbours_Å": {"Mo89": "N60 1.99, N85 2.14, N84 2.14"}, "bader_charges_e": {"Mo89": 0.94}, "moments_muB": {"cell": 0.0, "Mo89": 0.01}, "work_function_eV": 3.78, "d_band_centres_from_the_fermi_level_eV": {"Mo89": -0.63}, "cell's_moment_by_method_muB": {"r²SCAN+rVV10": 0.0, "rev-vdW-DF2": 0.0, "RPBE": 0.0}, "dipole_e_Å": 0.29}, {"state": "the arriving gas", "is": "a molecule of NF₃", "lengths_Å": {"F98–N97": 1.38}, "bonded_neighbours_Å": {"N97": "F99 1.38, F100 1.38, F98 1.38", "F98": "N97 1.38"}, "bader_charges_e": {"N97": 0.88, "F98": -0.29}, "homo_lumo_gap_eV": {"r²SCAN+rVV10": 8.08}}, {"state": "the path's start", "is": "no minimum, but the point from which DFT's free relaxation began, as the potential's search placed it", "energy_eV": -0.14, "lengths_Å": {"F98–N97": 1.39, "Mo89–F98": 3.47}}, {"state": "the path's end", "is": "a minimum", "energy_eV": -11.66, "lengths_Å": {"F98–N97": 3.03, "Mo89–F98": 1.92}, "bonded_neighbours_Å": {"Mo89": "F98 1.92, N60 2.09, N97 2.10, N85 2.13, N84 2.31", "N97": "Mo92 2.06, Mo76 2.09, Mo89 2.10, Mo68 2.17, Mo75 2.28", "F98": "Mo89 1.92"}, "bader_charges_e": {"Mo89": 1.61, "N97": -1.36, "F98": -0.68, "sum over the atoms from the gas": -3.38}, "moments_muB": {"cell": -0.11, "Mo89": -0.01, "N97": 0.0, "F98": 0.0}, "work_function_eV": 4.61, "dipole_e_Å": -0.37, "other_bonds_since_the_reactants": "Mo68–N97, Mo75–N97, Mo75–F99, Mo76–N97, Mo89–N97, Mo92–N97 and Mo92–F100 formed, and N97–F99 and N97–F100 parted"}]}, "structures": {"about": "Positions in Å of the reacting groups and the atoms that hold them, with the vacuum along +z. The minima and saddles are r²SCAN+rVV10's. The slab is periodic in its plane, so two bonded atoms may be printed a cell apart.", "the path's start": "N60 4.50 10.51 10.08; Mo68 6.01 9.01 10.31; Mo75 4.50 7.51 11.96; Mo76 7.51 10.51 11.96; N84 3.00 9.01 12.36; N85 6.01 12.01 12.36; Mo89 4.51 10.51 12.07; Mo92 7.51 7.51 12.07; N97 5.06 9.84 16.51; F98 4.43 10.63 15.54; F99 4.04 8.98 16.86; F100 5.09 10.69 17.59", "the path's end": "N60 4.48 10.51 10.07; Mo68 5.99 9.02 10.27; Mo75 4.44 7.52 12.10; Mo76 7.56 10.50 12.05; N84 2.94 9.02 12.13; N85 6.07 12.14 12.36; Mo89 4.67 10.55 12.15; Mo92 7.30 7.39 12.17; N97 6.11 9.04 12.44; F98 4.20 10.80 14.00; F99 4.25 7.40 14.00; F100 7.93 7.08 13.96"}, "notes_on_the_results": {"doubts": ["In r²SCAN+rVV10 this slab is slightly lower with weak magnetic moments, which may be an artefact of the functional.", "The program warned of the electronic state or energy of the lowest product (unconfirmed state).", "By the path's end, N97–F99 and N97–F100 parted too. The search didn't ask for that, and the energies include it.", "The program warned of the electronic state or energy of the path's end (changed order)."]}, "run_times": ["search for the step's paths with the learned potential PET-MAD and D3(BJ) (100 atoms): 2,933 s on 16 vCPUs (AMD EPYC).", "starts for a second search with the learned potential PET-MAD and D3(BJ) (100 atoms): 360 s on 8 vCPUs (AMD EPYC).", "searches for saddles and their ends with a learned potential, and not DFT (100 atoms): 40 s on one shared H100.", "r²SCAN+rVV10 relaxation, with the learned potential PET-MAD choosing the steps (96 atoms): 305 s on 16 vCPUs (AMD EPYC).", "a run of the DFT code that needed more memory (96 atoms): 2,484 s on 16 vCPUs (Intel Xeon).", "r²SCAN+rVV10 single point, with a search for lower electronic states, 12 runs (96 to 100 atoms): 1,735 to 10,370 s each on 32 vCPUs (AMD EPYC, AMD EPYC 9755, Intel Xeon, Intel Xeon 6975P-C, Intel Xeon Platinum 8488C).", "r²SCAN+rVV10 relaxation of a molecule in the DFT code, with the learned potential PET-MAD choosing the steps (4 atoms): 17 s on 8 vCPUs (AMD EPYC).", "r²SCAN+rVV10 single point of a molecule in the DFT code, with a search for lower electronic states (4 atoms): 14 s on 8 vCPUs (AMD EPYC).", "r²SCAN+rVV10 search for saddles and their ends in the DFT code, with the learned potential PET-MAD choosing the steps (100 atoms): 6,853 s on 32 vCPUs (AMD EPYC).", "r²SCAN+rVV10 relaxation, with the learned potential PET-MAD choosing the steps, 9 runs (100 atoms): 2,848 to 14,892 s each on 32 vCPUs (AMD EPYC, AMD EPYC 9755, Intel Xeon, Intel Xeon 6975P-C).", "rev-vdW-DF2 single point, with a search for lower electronic states, 3 runs (96 to 100 atoms): 385 to 617 s each on 32 vCPUs (AMD EPYC, AMD EPYC 9755).", "RPBE single point, with a search for lower electronic states, 3 runs (96 to 100 atoms): 512 to 2,229 s each on 32 vCPUs (AMD EPYC 9755, Intel Xeon).", "rev-vdW-DF2 single point of a molecule in the DFT code, with a search for lower electronic states (4 atoms): 11 s on 8 vCPUs (AMD EPYC).", "RPBE single point of a molecule in the DFT code, with a search for lower electronic states (4 atoms): 6 s on 8 vCPUs (AMD EPYC).", "r²SCAN+rVV10 force constants by finite differences in the DFT code (100 atoms): 6,705 s on 32 vCPUs (AMD EPYC 9755).", "r²SCAN+rVV10 force constants by finite differences in the DFT code (4 atoms): 47 s on 8 vCPUs (AMD EPYC).", "r²SCAN+rVV10 force constants by finite differences in the DFT code (96 atoms): 2,321 s on 16 vCPUs (AMD EPYC 9755)."]}